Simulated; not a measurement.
{"material": "amorphous Zr₀.₇Hf₀.₃O₁.₂₂N₀.₅₂ on 4H-SiC", "family": "amorphous insulators on GaN and silicon carbide", "design": {"channel": "4H-SiC", "host": "Zr", "guest": "Hf", "share": 0.3, "nitrogen": 0.3}, "what": "one periodic stack of amorphous Zr₀.₇Hf₀.₃O₁.₂₂N₀.₅₂ and 4H-SiC(0001), with two interfaces", "formula": "Hf11Zr25C120H24N22O51Si120", "method": "Quenched from the melt with the learned potential PET-MAD, and partly relaxed in r²SCAN with the channel's inner planes held. The barriers use this stack's line-up, HSE06 edges for the channel, and dielectric-dependent PBE0 edges for the vibrating glass. The channel is two mirrored halves, whose backs are capped with hydrogen and face each other across a gap.", "check_against_measurements": {"summary": "Barriers for holes were compared with 18 photoemission values from three groups, mostly of simple oxides on GaN. A change of insulator within one group's values was 0.63 eV off, against 1.03 eV for predicting no change, but among the metal oxides alone it was hardly better than predicting no change. Barriers for electrons failed the same check (1.6 eV off, no better than no change), and oxynitrides, the interface's own dipole and the other properties are unchecked.", "properties": {"barrier for holes": {"bar": "missed, with an error in a change of 0.63 eV, where 0.5 was allowed and predicting no change gives 1.03", "least_change_taken_as_resolved": "0.65 eV"}}, "failed": {"barrier for electrons": "an error in a change of 1.63 eV, against a bar of 0.50 and 1.60 for predicting no change"}}, "known_limit": "Against 12 measured cases on GaN and SiC, ten of this method's conduction edges were within about 0.8 eV, as often high as low. MgO's was about 3 eV too low, and that of an oxide of Al and Ti 1.5 eV too high. So a change in the barrier for electrons between insulators was no better than predicting none.", "caveats": ["By our own rule, a cell is partly crystallised if its cations' strongest Bragg peak is over half a perfect crystal's. Glassy ones have 0.15 to 0.4 of it, and some lie between.", "The hybrid's gaps of these glasses can miss those of real films by about 2 eV either way. Silica's is 9.9 eV against a measured 8.9 (Afanas'ev and Stesmans, 2000), and MgO's barriers on GaN are 2.3 eV for holes and 0.1 for electrons, against a measured 1.2 and 2.8 (Supardan and colleagues, 2019)."], "quench_ps": 13.8, "partly_crystallised": false, "strongest_bragg_peak_of_the_cations": 0.272, "barriers_ev": {"electrons": -0.33, "holes": 1.021}, "r2scan_gap_at_one_k_point_ev": 2.387, "largest_force_left_ev_angstrom": 0.113, "structure_from_learned_potential": {"lattice_angstrom": [[9.228, 5.328, 0.0], [-9.228, 5.328, 0.0], [0.0, 0.0, 43.847]], "sites_fractional": [["Si", 0.0003, 0.4987, 0.6221], ["Si", 0.164, 0.8282, 0.6254], ["Si", 0.9952, 0.0004, 0.6261], ["Si", 0.1696, 0.3322, 0.6273], ["Si", 0.3308, 0.6614, 0.6261], ["Si", 0.3297, 0.1625, 0.626], ["Si", 0.4969, 0.4982, 0.6256], ["Si", 0.6658, 0.8297, 0.626], ["Si", 0.4979, 0.9997, 0.6254], ["Si", 0.6631, 0.3335, 0.6236], ["Si", 0.8334, 0.6648, 0.6228], ["Si", 0.8273, 0.1642, 0.626], ["C", 0.1672, 0.6655, 0.61], ["C", 0.3305, 0.9969, 0.6115], ["C", 0.1642, 0.1646, 0.6117], ["C", 0.332, 0.4976, 0.6112], ["C", 0.4987, 0.8317, 0.6121], ["C", 0.4949, 0.3313, 0.6111], ["C", 0.6648, 0.6633, 0.6108], ["C", 0.8297, 0.9988, 0.6112], ["C", 0.6634, 0.1657, 0.6107], ["C", 0.8324, 0.4982, 0.6096], ["C", 0.9997, 0.8346, 0.6115], ["C", 0.9994, 0.3293, 0.6116], ["Si", 0.1675, 0.6669, 0.5673], ["Si", 0.3328, 0.9994, 0.5679], ["Si", 0.1661, 0.1665, 0.5682], ["Si", 0.3328, 0.4993, 0.5679], ["Si", 0.4998, 0.8332, 0.5682], ["Si", 0.4985, 0.3329, 0.5677], ["Si", 0.6659, 0.666, 0.5675], ["Si", 0.8328, 0.0, 0.5679], ["Si", 0.6661, 0.166, 0.5675], ["Si", 0.8329, 0.4996, 0.5668], ["Si", 0.0003, 0.8343, 0.5677], ["Si", 0.0002, 0.332, 0.5679], ["C", 0.1667, 0.5, 0.5533], ["C", 0.3333, 0.8333, 0.5533], ["C", 0.1667, 1.0, 0.5533], ["C", 0.3333, 0.3333, 0.5533], ["C", 0.5, 0.6667, 0.5533], ["C", 0.5, 0.1667, 0.5533], ["C", 0.6667, 0.5, 0.5533], ["C", 0.8333, 0.8333, 0.5533], ["C", 0.6667, 1.0, 0.5533], ["C", 0.8333, 0.3333, 0.5533], ["C", 0.0, 0.6667, 0.5533], ["C", 0.0, 0.1667, 0.5533], ["Si", 0.1667, 0.5, 0.5101], ["Si", 0.3333, 0.8333, 0.5101], ["Si", 0.1667, 1.0, 0.5101], ["Si", 0.3333, 0.3333, 0.5101], ["Si", 0.5, 0.6667, 0.5101], ["Si", 0.5, 0.1667, 0.5101], ["Si", 0.6667, 0.5, 0.5101], ["Si", 0.8333, 0.8333, 0.5101], ["Si", 0.6667, 1.0, 0.5101], ["Si", 0.8333, 0.3333, 0.5101], ["Si", 0.0, 0.6667, 0.5101], ["Si", 0.0, 0.1667, 0.5101], ["C", 0.1667, 0.6667, 0.4958], ["C", 0.3333, 0.0, 0.4958], ["C", 0.1667, 0.1667, 0.4958], ["C", 0.3333, 0.5, 0.4958], ["C", 0.5, 0.8333, 0.4958], ["C", 0.5, 0.3333, 0.4958], ["C", 0.6667, 0.6667, 0.4958], ["C", 0.8333, 0.0, 0.4958], ["C", 0.6667, 0.1667, 0.4958], ["C", 0.8333, 0.5, 0.4958], ["C", 0.0, 0.8333, 0.4958], ["C", 0.0, 0.3333, 0.4958], ["Si", 0.1667, 0.6667, 0.4527], ["Si", 0.3333, 0.0, 0.4527], ["Si", 0.1667, 0.1667, 0.4527], ["Si", 0.3333, 0.5, 0.4527], ["Si", 0.5, 0.8333, 0.4527], ["Si", 0.5, 0.3333, 0.4527], ["Si", 0.6667, 0.6667, 0.4527], ["Si", 0.8333, 0.0, 0.4527], ["Si", 0.6667, 0.1667, 0.4527], ["Si", 0.8333, 0.5, 0.4527], ["Si", 0.0, 0.8333, 0.4527], ["Si", 0.0, 0.3333, 0.4527], ["C", 1.0, 0.5, 0.4385], ["C", 0.1667, 0.8333, 0.4385], ["C", 0.0, 0.0, 0.4385], ["C", 0.1667, 0.3333, 0.4385], ["C", 0.3333, 0.6667, 0.4385], ["C", 0.3333, 0.1667, 0.4385], ["C", 0.5, 0.5, 0.4385], ["C", 0.6667, 0.8333, 0.4385], ["C", 0.5, 1.0, 0.4385], ["C", 0.6667, 0.3333, 0.4385], ["C", 0.8333, 0.6667, 0.4385], ["C", 0.8333, 0.1667, 0.4385], ["Si", 1.0, 0.5, 0.3953], ["Si", 0.1667, 0.8333, 0.3953], ["Si", 0.0, 0.0, 0.3953], ["Si", 0.1667, 0.3333, 0.3953], ["Si", 0.3333, 0.6667, 0.3953], ["Si", 0.3333, 0.1667, 0.3953], ["Si", 0.5, 0.5, 0.3953], ["Si", 0.6667, 0.8333, 0.3953], ["Si", 0.5, 1.0, 0.3953], ["Si", 0.6667, 0.3333, 0.3953], ["Si", 0.8333, 0.6667, 0.3953], ["Si", 0.8333, 0.1667, 0.3953], ["C", 0.1667, 0.6667, 0.3809], ["C", 0.3333, 0.0, 0.3809], ["C", 0.1667, 0.1667, 0.3809], ["C", 0.3333, 0.5, 0.3809], ["C", 0.5, 0.8333, 0.3809], ["C", 0.5, 0.3333, 0.3809], ["C", 0.6667, 0.6667, 0.3809], ["C", 0.8333, 0.0, 0.3809], ["C", 0.6667, 0.1667, 0.3809], ["C", 0.8333, 0.5, 0.3809], ["C", 0.0, 0.8333, 0.3809], ["C", 0.0, 0.3333, 0.3809], ["H", 0.1667, 0.6667, 0.3565], ["H", 0.3333, 0.0, 0.3565], ["H", 0.1667, 0.1667, 0.3565], ["H", 0.3333, 0.5, 0.3565], ["H", 0.5, 0.8333, 0.3565], ["H", 0.5, 0.3333, 0.3565], ["H", 0.6667, 0.6667, 0.3565], ["H", 0.8333, 0.0, 0.3565], ["H", 0.6667, 0.1667, 0.3565], ["H", 0.8333, 0.5, 0.3565], ["H", 0.0, 0.8333, 0.3565], ["H", 0.0, 0.3333, 0.3565], ["Si", 0.0004, 0.5043, 0.0001], ["Si", 0.1688, 0.8367, 0.9979], ["Si", 0.0047, 0.0084, 0.0004], ["Si", 0.1689, 0.3405, 0.0007], ["Si", 0.3334, 0.6712, 0.9993], ["Si", 0.3363, 0.1752, 0.9995], ["Si", 0.505, 0.5118, 0.9995], ["Si", 0.669, 0.8415, 0.0011], ["Si", 0.504, 0.0074, 0.9988], ["Si", 0.6688, 0.3385, 0.9997], ["Si", 0.833, 0.6748, 0.0001], ["Si", 0.8349, 0.1727, 1.0], ["C", 0.1672, 0.6712, 0.014], ["C", 0.3349, 0.0053, 0.0127], ["C", 0.1703, 0.1732, 0.0144], ["C", 0.3358, 0.5066, 0.0141], ["C", 0.4997, 0.8389, 0.0136], ["C", 0.5024, 0.3401, 0.0137], ["C", 0.6694, 0.6745, 0.0153], ["C", 0.8374, 0.0072, 0.0143], ["C", 0.668, 0.1717, 0.0143], ["C", 0.8341, 0.506, 0.0134], ["C", 0.0035, 0.8391, 0.0135], ["C", 0.0009, 0.3385, 0.0144], ["Si", 0.1668, 0.6676, 0.0572], ["Si", 0.3335, 0.0007, 0.0567], ["Si", 0.1675, 0.1677, 0.0575], ["Si", 0.3339, 0.5014, 0.0572], ["Si", 0.4995, 0.8342, 0.0571], ["Si", 0.5003, 0.3343, 0.0571], ["Si", 0.6671, 0.6678, 0.0577], ["Si", 0.8342, 0.0013, 0.0574], ["Si", 0.6665, 0.1673, 0.0573], ["Si", 0.8333, 0.501, 0.0571], ["Si", 0.0008, 0.8342, 0.0571], ["Si", 0.0, 0.3342, 0.0574], ["C", 0.1667, 0.5, 0.0717], ["C", 0.3333, 0.8333, 0.0717], ["C", 0.1667, 1.0, 0.0717], ["C", 0.3333, 0.3333, 0.0717], ["C", 0.5, 0.6667, 0.0717], ["C", 0.5, 0.1667, 0.0717], ["C", 0.6667, 0.5, 0.0717], ["C", 0.8333, 0.8333, 0.0717], ["C", 0.6667, 1.0, 0.0717], ["C", 0.8333, 0.3333, 0.0717], ["C", 0.0, 0.6667, 0.0717], ["C", 0.0, 0.1667, 0.0717], ["Si", 0.1667, 0.5, 0.1148], ["Si", 0.3333, 0.8333, 0.1148], ["Si", 0.1667, 1.0, 0.1148], ["Si", 0.3333, 0.3333, 0.1148], ["Si", 0.5, 0.6667, 0.1148], ["Si", 0.5, 0.1667, 0.1148], ["Si", 0.6667, 0.5, 0.1148], ["Si", 0.8333, 0.8333, 0.1148], ["Si", 0.6667, 1.0, 0.1148], ["Si", 0.8333, 0.3333, 0.1148], ["Si", 0.0, 0.6667, 0.1148], ["Si", 0.0, 0.1667, 0.1148], ["C", 0.1667, 0.6667, 0.1292], ["C", 0.3333, 0.0, 0.1292], ["C", 0.1667, 0.1667, 0.1292], ["C", 0.3333, 0.5, 0.1292], ["C", 0.5, 0.8333, 0.1292], ["C", 0.5, 0.3333, 0.1292], ["C", 0.6667, 0.6667, 0.1292], ["C", 0.8333, 0.0, 0.1292], ["C", 0.6667, 0.1667, 0.1292], ["C", 0.8333, 0.5, 0.1292], ["C", 0.0, 0.8333, 0.1292], ["C", 0.0, 0.3333, 0.1292], ["Si", 0.1667, 0.6667, 0.1723], ["Si", 0.3333, 0.0, 0.1723], ["Si", 0.1667, 0.1667, 0.1723], ["Si", 0.3333, 0.5, 0.1723], ["Si", 0.5, 0.8333, 0.1723], ["Si", 0.5, 0.3333, 0.1723], ["Si", 0.6667, 0.6667, 0.1723], ["Si", 0.8333, 0.0, 0.1723], ["Si", 0.6667, 0.1667, 0.1723], ["Si", 0.8333, 0.5, 0.1723], ["Si", 0.0, 0.8333, 0.1723], ["Si", 0.0, 0.3333, 0.1723], ["C", 1.0, 0.5, 0.1865], ["C", 0.1667, 0.8333, 0.1865], ["C", 0.0, 0.0, 0.1865], ["C", 0.1667, 0.3333, 0.1865], ["C", 0.3333, 0.6667, 0.1865], ["C", 0.3333, 0.1667, 0.1865], ["C", 0.5, 0.5, 0.1865], ["C", 0.6667, 0.8333, 0.1865], ["C", 0.5, 1.0, 0.1865], ["C", 0.6667, 0.3333, 0.1865], ["C", 0.8333, 0.6667, 0.1865], ["C", 0.8333, 0.1667, 0.1865], ["Si", 1.0, 0.5, 0.2297], ["Si", 0.1667, 0.8333, 0.2297], ["Si", 0.0, 0.0, 0.2297], ["Si", 0.1667, 0.3333, 0.2297], ["Si", 0.3333, 0.6667, 0.2297], ["Si", 0.3333, 0.1667, 0.2297], ["Si", 0.5, 0.5, 0.2297], ["Si", 0.6667, 0.8333, 0.2297], ["Si", 0.5, 1.0, 0.2297], ["Si", 0.6667, 0.3333, 0.2297], ["Si", 0.8333, 0.6667, 0.2297], ["Si", 0.8333, 0.1667, 0.2297], ["C", 0.1667, 0.6667, 0.2441], ["C", 0.3333, 0.0, 0.2441], ["C", 0.1667, 0.1667, 0.2441], ["C", 0.3333, 0.5, 0.2441], ["C", 0.5, 0.8333, 0.2441], ["C", 0.5, 0.3333, 0.2441], ["C", 0.6667, 0.6667, 0.2441], ["C", 0.8333, 0.0, 0.2441], ["C", 0.6667, 0.1667, 0.2441], ["C", 0.8333, 0.5, 0.2441], ["C", 0.0, 0.8333, 0.2441], ["C", 0.0, 0.3333, 0.2441], ["H", 0.1667, 0.6667, 0.2685], ["H", 0.3333, 0.0, 0.2685], ["H", 0.1667, 0.1667, 0.2685], ["H", 0.3333, 0.5, 0.2685], ["H", 0.5, 0.8333, 0.2685], ["H", 0.5, 0.3333, 0.2685], ["H", 0.6667, 0.6667, 0.2685], ["H", 0.8333, 0.0, 0.2685], ["H", 0.6667, 0.1667, 0.2685], ["H", 0.8333, 0.5, 0.2685], ["H", 0.0, 0.8333, 0.2685], ["H", 0.0, 0.3333, 0.2685], ["O", 0.2124, 0.4768, 0.7834], ["Zr", 0.799, 0.3612, 0.7558], ["Zr", 0.8246, 0.54, 0.8776], ["Zr", 0.156, 0.64, 0.9352], ["Hf", 0.7317, 0.6569, 0.7578], ["Hf", 0.3568, 0.5232, 0.8818], ["O", 0.0191, 0.0186, 0.9625], ["Hf", 0.1301, 0.1821, 0.832], ["N", 0.1709, 0.833, 0.9576], ["O", 0.4014, 0.3738, 0.7972], ["O", 0.4977, 0.7163, 0.902], ["Zr", 0.6526, 0.2044, 0.6926], ["Zr", 0.5211, 0.3756, 0.9343], ["O", 0.3381, 0.3559, 0.9086], ["N", 0.3386, 0.923, 0.8895], ["N", 0.8136, 0.1638, 0.666], ["O", 0.9811, 0.1617, 0.7164], ["N", 0.6843, 0.4555, 0.7768], ["N", 0.1462, 0.4585, 0.7242], ["O", 0.1639, 0.3363, 0.9637], ["Zr", 0.2199, 0.6469, 0.7545], ["N", 0.5222, 0.5296, 0.9612], ["N", 0.9199, 0.7963, 0.7833], ["O", 0.1596, 0.7296, 0.7168], ["O", 0.0996, 0.1333, 0.7872], ["N", 0.3283, 0.6525, 0.6653], ["O", 0.4933, 0.006, 0.6639], ["O", 0.8448, 0.3756, 0.8981], ["O", 0.6673, 0.5368, 0.9066], ["O", 0.6557, 0.3355, 0.6607], ["Hf", 0.1168, 0.9645, 0.7646], ["N", 0.852, 0.3889, 0.711], ["O", 0.8344, 0.6466, 0.7185], ["Hf", 0.8484, 0.0175, 0.8805], ["O", 0.8327, 0.6938, 0.9624], ["N", 0.4025, 0.7706, 0.786], ["Hf", 0.7913, 0.8283, 0.8181], ["O", 0.7242, 0.8186, 0.7276], ["N", 0.0008, 0.2108, 0.9015], ["O", 0.3172, 0.6677, 0.9617], ["O", 0.509, 0.0219, 0.9608], ["O", 0.9863, 0.97, 0.8486], ["O", 0.8117, 0.6524, 0.8374], ["Zr", 0.6785, 0.6546, 0.6891], ["Zr", 0.3415, 0.5083, 0.7013], ["Zr", 0.3512, 0.0146, 0.932], ["O", 0.0032, 0.5074, 0.9622], ["N", 0.5278, 0.2005, 0.9111], ["Zr", 0.0012, 0.3394, 0.6884], ["O", 0.9606, 0.517, 0.845], ["O", 0.1579, 0.8073, 0.663], ["N", 0.9238, 0.1909, 0.8403], ["O", 0.1772, 0.5318, 0.8984], ["O", 0.6431, 0.0186, 0.717], ["O", 0.5819, 0.0518, 0.7762], ["Hf", 0.5973, 0.4764, 0.8183], ["O", 0.8862, 0.248, 0.7739], ["O", 0.5009, 0.5076, 0.664], ["Zr", 0.6459, 0.7145, 0.9318], ["O", 0.674, 0.0338, 0.8994], ["Zr", 0.3904, 0.5925, 0.8109], ["Zr", 0.7195, 0.2035, 0.9286], ["N", 0.6778, 0.8212, 0.6651], ["Zr", 0.9937, 0.6672, 0.8073], ["Zr", 0.0938, 0.2934, 0.7563], ["Zr", 0.1714, 0.1447, 0.693], ["Hf", 0.1576, 0.9238, 0.8688], ["Zr", 0.481, 0.1685, 0.865], ["O", 0.9872, 0.0093, 0.6642], ["O", 0.3624, 0.6872, 0.8491], ["Zr", 0.0083, 0.3674, 0.869], ["O", 0.2056, 0.391, 0.8481], ["N", 0.6889, 0.9074, 0.8456], ["Hf", 0.984, 0.8417, 0.9343], ["O", 0.6682, 0.3354, 0.9617], ["O", 0.3191, 0.153, 0.6635], ["O", 0.1618, 0.0223, 0.9124], ["O", 0.1808, 0.8149, 0.7748], ["O", 0.5408, 0.5303, 0.7262], ["N", 0.1798, 0.3347, 0.6673], ["N", 0.2749, 0.2881, 0.7297], ["Zr", 0.3488, 0.8158, 0.6893], ["O", 0.0987, 0.9689, 0.7212], ["O", 0.6418, 0.3688, 0.8512], ["Zr", 0.4482, 0.31, 0.7549], ["Zr", 0.1413, 0.2039, 0.9303], ["O", 0.8267, 0.1781, 0.9629], ["Zr", 0.7345, 0.0874, 0.8141], ["Zr", 0.3851, 0.9518, 0.7984], ["O", 0.7628, 0.9542, 0.7856], ["Zr", 0.7988, 0.9916, 0.6937], ["O", 0.8386, 0.6578, 0.6609], ["O", 0.0008, 0.5011, 0.6598], ["O", 0.6685, 0.8493, 0.9643], ["O", 0.1642, 0.8219, 0.8311], ["O", 0.5766, 0.2468, 0.7315], ["O", 0.341, 0.1845, 0.9608], ["Hf", 0.5012, 0.8759, 0.8702], ["O", 0.9878, 0.5437, 0.7717], ["N", 0.6088, 0.6671, 0.7944], ["N", 0.4074, 0.7218, 0.725], ["N", 0.5282, 0.04, 0.8369], ["Hf", 0.583, 0.8751, 0.7543], ["N", 0.8365, 0.8567, 0.9081], ["O", 0.3384, 0.0964, 0.7739], ["Zr", 0.9793, 0.6311, 0.6924], ["N", 0.2809, 0.1292, 0.8507], ["O", 0.01, 0.7122, 0.9001], ["O", 0.4932, 0.536, 0.8489]]}, "structure_after_r2scan": {"lattice_angstrom": [[9.228, 5.328, 0.0], [-9.228, 5.328, 0.0], [0.0, 0.0, 43.847]], "sites_fractional": [["Si", 0.9994, 0.5044, 0.6252], ["Si", 0.1685, 0.8336, 0.6236], ["Si", 0.9948, 0.9969, 0.6254], ["Si", 0.1682, 0.3287, 0.6278], ["Si", 0.3305, 0.658, 0.6264], ["Si", 0.3305, 0.162, 0.6256], ["Si", 0.4972, 0.4961, 0.6253], ["Si", 0.6651, 0.8267, 0.6263], ["Si", 0.4976, 0.9973, 0.625], ["Si", 0.6634, 0.3315, 0.6247], ["Si", 0.8342, 0.666, 0.6229], ["Si", 0.8266, 0.1614, 0.6263], ["C", 0.1671, 0.6654, 0.6107], ["C", 0.3337, 0.9992, 0.6103], ["C", 0.1637, 0.1627, 0.6114], ["C", 0.3312, 0.4945, 0.6111], ["C", 0.498, 0.8291, 0.612], ["C", 0.4965, 0.3302, 0.6112], ["C", 0.6648, 0.6621, 0.6105], ["C", 0.8296, 0.9968, 0.6111], ["C", 0.6638, 0.1645, 0.6108], ["C", 0.8317, 0.498, 0.6105], ["C", 0.0003, 0.8335, 0.6104], ["C", 0.9991, 0.3327, 0.6135], ["Si", 0.167, 0.6662, 0.5677], ["Si", 0.3336, 0.0002, 0.5674], ["Si", 0.1661, 0.1662, 0.5681], ["Si", 0.3327, 0.4986, 0.568], ["Si", 0.4997, 0.8324, 0.5683], ["Si", 0.4989, 0.3327, 0.5678], ["Si", 0.6659, 0.6658, 0.5675], ["Si", 0.8324, 0.9994, 0.568], ["Si", 0.6661, 0.166, 0.5677], ["Si", 0.8331, 0.4994, 0.5674], ["Si", 0.0002, 0.8339, 0.5674], ["Si", 0.0001, 0.3333, 0.5687], ["C", 0.1667, 0.5, 0.5533], ["C", 0.3333, 0.8333, 0.5533], ["C", 0.1667, 1.0, 0.5533], ["C", 0.3333, 0.3333, 0.5533], ["C", 0.5, 0.6667, 0.5533], ["C", 0.5, 0.1667, 0.5533], ["C", 0.6667, 0.5, 0.5533], ["C", 0.8333, 0.8333, 0.5533], ["C", 0.6667, 1.0, 0.5533], ["C", 0.8333, 0.3333, 0.5533], ["C", 0.0, 0.6667, 0.5533], ["C", 0.0, 0.1667, 0.5533], ["Si", 0.1667, 0.5, 0.5101], ["Si", 0.3333, 0.8333, 0.5101], ["Si", 0.1667, 1.0, 0.5101], ["Si", 0.3333, 0.3333, 0.5101], ["Si", 0.5, 0.6667, 0.5101], ["Si", 0.5, 0.1667, 0.5101], ["Si", 0.6667, 0.5, 0.5101], ["Si", 0.8333, 0.8333, 0.5101], ["Si", 0.6667, 1.0, 0.5101], ["Si", 0.8333, 0.3333, 0.5101], ["Si", 0.0, 0.6667, 0.5101], ["Si", 0.0, 0.1667, 0.5101], ["C", 0.1667, 0.6667, 0.4958], ["C", 0.3333, 0.0, 0.4958], ["C", 0.1667, 0.1667, 0.4958], ["C", 0.3333, 0.5, 0.4958], ["C", 0.5, 0.8333, 0.4958], ["C", 0.5, 0.3333, 0.4958], ["C", 0.6667, 0.6667, 0.4958], ["C", 0.8333, 0.0, 0.4958], ["C", 0.6667, 0.1667, 0.4958], ["C", 0.8333, 0.5, 0.4958], ["C", 0.0, 0.8333, 0.4958], ["C", 0.0, 0.3333, 0.4958], ["Si", 0.1667, 0.6667, 0.4527], ["Si", 0.3333, 0.0, 0.4527], ["Si", 0.1667, 0.1667, 0.4527], ["Si", 0.3333, 0.5, 0.4527], ["Si", 0.5, 0.8333, 0.4527], ["Si", 0.5, 0.3333, 0.4527], ["Si", 0.6667, 0.6667, 0.4527], ["Si", 0.8333, 0.0, 0.4527], ["Si", 0.6667, 0.1667, 0.4527], ["Si", 0.8333, 0.5, 0.4527], ["Si", 0.0, 0.8333, 0.4527], ["Si", 0.0, 0.3333, 0.4527], ["C", 1.0, 0.5, 0.4385], ["C", 0.1667, 0.8333, 0.4385], ["C", 0.0, 0.0, 0.4385], ["C", 0.1667, 0.3333, 0.4385], ["C", 0.3333, 0.6667, 0.4385], ["C", 0.3333, 0.1667, 0.4385], ["C", 0.5, 0.5, 0.4385], ["C", 0.6667, 0.8333, 0.4385], ["C", 0.5, 1.0, 0.4385], ["C", 0.6667, 0.3333, 0.4385], ["C", 0.8333, 0.6667, 0.4385], ["C", 0.8333, 0.1667, 0.4385], ["Si", 1.0, 0.5, 0.3953], ["Si", 0.1667, 0.8333, 0.3953], ["Si", 0.0, 0.0, 0.3953], ["Si", 0.1667, 0.3333, 0.3953], ["Si", 0.3333, 0.6667, 0.3953], ["Si", 0.3333, 0.1667, 0.3953], ["Si", 0.5, 0.5, 0.3953], ["Si", 0.6667, 0.8333, 0.3953], ["Si", 0.5, 1.0, 0.3953], ["Si", 0.6667, 0.3333, 0.3953], ["Si", 0.8333, 0.6667, 0.3953], ["Si", 0.8333, 0.1667, 0.3953], ["C", 0.1667, 0.6667, 0.3809], ["C", 0.3333, 0.0, 0.3809], ["C", 0.1667, 0.1667, 0.3809], ["C", 0.3333, 0.5, 0.3809], ["C", 0.5, 0.8333, 0.3809], ["C", 0.5, 0.3333, 0.3809], ["C", 0.6667, 0.6667, 0.3809], ["C", 0.8333, 0.0, 0.3809], ["C", 0.6667, 0.1667, 0.3809], ["C", 0.8333, 0.5, 0.3809], ["C", 0.0, 0.8333, 0.3809], ["C", 0.0, 0.3333, 0.3809], ["H", 0.1667, 0.6667, 0.3565], ["H", 0.3333, 0.0, 0.3565], ["H", 0.1667, 0.1667, 0.3565], ["H", 0.3333, 0.5, 0.3565], ["H", 0.5, 0.8333, 0.3565], ["H", 0.5, 0.3333, 0.3565], ["H", 0.6667, 0.6667, 0.3565], ["H", 0.8333, 0.0, 0.3565], ["H", 0.6667, 0.1667, 0.3565], ["H", 0.8333, 0.5, 0.3565], ["H", 0.0, 0.8333, 0.3565], ["H", 0.0, 0.3333, 0.3565], ["Si", 0.0001, 0.5006, 0.0001], ["Si", 0.1682, 0.8315, 0.9977], ["Si", 0.0036, 0.0038, 0.0002], ["Si", 0.1679, 0.3361, 0.0003], ["Si", 0.3326, 0.6668, 0.9992], ["Si", 0.3353, 0.1704, 0.9994], ["Si", 0.5041, 0.5066, 0.9992], ["Si", 0.6678, 0.837, 0.0007], ["Si", 0.504, 0.0034, 0.999], ["Si", 0.6686, 0.3342, 0.9996], ["Si", 0.832, 0.6708, 0.0002], ["Si", 0.8345, 0.1689, 0.0001], ["C", 0.1669, 0.6672, 0.0141], ["C", 0.3345, 0.0014, 0.0125], ["C", 0.1693, 0.1694, 0.0143], ["C", 0.335, 0.5025, 0.0138], ["C", 0.4992, 0.8352, 0.0136], ["C", 0.5019, 0.3359, 0.0135], ["C", 0.6683, 0.6708, 0.0151], ["C", 0.8364, 0.0031, 0.014], ["C", 0.6679, 0.1683, 0.0144], ["C", 0.8337, 0.5027, 0.0133], ["C", 0.0028, 0.8354, 0.0134], ["C", 0.0007, 0.3352, 0.0143], ["Si", 0.1667, 0.6668, 0.0571], ["Si", 0.3333, 0.9999, 0.0566], ["Si", 0.1673, 0.167, 0.0573], ["Si", 0.3337, 0.5006, 0.057], ["Si", 0.4993, 0.8334, 0.057], ["Si", 0.5002, 0.3336, 0.057], ["Si", 0.6668, 0.6672, 0.0576], ["Si", 0.8341, 0.0005, 0.0573], ["Si", 0.6665, 0.1667, 0.0573], ["Si", 0.8332, 0.5004, 0.057], ["Si", 0.0008, 0.8336, 0.057], ["Si", 0.0001, 0.3337, 0.0573], ["C", 0.1667, 0.5, 0.0717], ["C", 0.3333, 0.8333, 0.0717], ["C", 0.1667, 1.0, 0.0717], ["C", 0.3333, 0.3333, 0.0717], ["C", 0.5, 0.6667, 0.0717], ["C", 0.5, 0.1667, 0.0717], ["C", 0.6667, 0.5, 0.0717], ["C", 0.8333, 0.8333, 0.0717], ["C", 0.6667, 1.0, 0.0717], ["C", 0.8333, 0.3333, 0.0717], ["C", 0.0, 0.6667, 0.0717], ["C", 0.0, 0.1667, 0.0717], ["Si", 0.1667, 0.5, 0.1148], ["Si", 0.3333, 0.8333, 0.1148], ["Si", 0.1667, 1.0, 0.1148], ["Si", 0.3333, 0.3333, 0.1148], ["Si", 0.5, 0.6667, 0.1148], ["Si", 0.5, 0.1667, 0.1148], ["Si", 0.6667, 0.5, 0.1148], ["Si", 0.8333, 0.8333, 0.1148], ["Si", 0.6667, 1.0, 0.1148], ["Si", 0.8333, 0.3333, 0.1148], ["Si", 0.0, 0.6667, 0.1148], ["Si", 0.0, 0.1667, 0.1148], ["C", 0.1667, 0.6667, 0.1292], ["C", 0.3333, 0.0, 0.1292], ["C", 0.1667, 0.1667, 0.1292], ["C", 0.3333, 0.5, 0.1292], ["C", 0.5, 0.8333, 0.1292], ["C", 0.5, 0.3333, 0.1292], ["C", 0.6667, 0.6667, 0.1292], ["C", 0.8333, 0.0, 0.1292], ["C", 0.6667, 0.1667, 0.1292], ["C", 0.8333, 0.5, 0.1292], ["C", 0.0, 0.8333, 0.1292], ["C", 0.0, 0.3333, 0.1292], ["Si", 0.1667, 0.6667, 0.1723], ["Si", 0.3333, 0.0, 0.1723], ["Si", 0.1667, 0.1667, 0.1723], ["Si", 0.3333, 0.5, 0.1723], ["Si", 0.5, 0.8333, 0.1723], ["Si", 0.5, 0.3333, 0.1723], ["Si", 0.6667, 0.6667, 0.1723], ["Si", 0.8333, 0.0, 0.1723], ["Si", 0.6667, 0.1667, 0.1723], ["Si", 0.8333, 0.5, 0.1723], ["Si", 0.0, 0.8333, 0.1723], ["Si", 0.0, 0.3333, 0.1723], ["C", 1.0, 0.5, 0.1865], ["C", 0.1667, 0.8333, 0.1865], ["C", 0.0, 0.0, 0.1865], ["C", 0.1667, 0.3333, 0.1865], ["C", 0.3333, 0.6667, 0.1865], ["C", 0.3333, 0.1667, 0.1865], ["C", 0.5, 0.5, 0.1865], ["C", 0.6667, 0.8333, 0.1865], ["C", 0.5, 1.0, 0.1865], ["C", 0.6667, 0.3333, 0.1865], ["C", 0.8333, 0.6667, 0.1865], ["C", 0.8333, 0.1667, 0.1865], ["Si", 1.0, 0.5, 0.2297], ["Si", 0.1667, 0.8333, 0.2297], ["Si", 0.0, 0.0, 0.2297], ["Si", 0.1667, 0.3333, 0.2297], ["Si", 0.3333, 0.6667, 0.2297], ["Si", 0.3333, 0.1667, 0.2297], ["Si", 0.5, 0.5, 0.2297], ["Si", 0.6667, 0.8333, 0.2297], ["Si", 0.5, 1.0, 0.2297], ["Si", 0.6667, 0.3333, 0.2297], ["Si", 0.8333, 0.6667, 0.2297], ["Si", 0.8333, 0.1667, 0.2297], ["C", 0.1667, 0.6667, 0.2441], ["C", 0.3333, 0.0, 0.2441], ["C", 0.1667, 0.1667, 0.2441], ["C", 0.3333, 0.5, 0.2441], ["C", 0.5, 0.8333, 0.2441], ["C", 0.5, 0.3333, 0.2441], ["C", 0.6667, 0.6667, 0.2441], ["C", 0.8333, 0.0, 0.2441], ["C", 0.6667, 0.1667, 0.2441], ["C", 0.8333, 0.5, 0.2441], ["C", 0.0, 0.8333, 0.2441], ["C", 0.0, 0.3333, 0.2441], ["H", 0.1667, 0.6667, 0.2685], ["H", 0.3333, 0.0, 0.2685], ["H", 0.1667, 0.1667, 0.2685], ["H", 0.3333, 0.5, 0.2685], ["H", 0.5, 0.8333, 0.2685], ["H", 0.5, 0.3333, 0.2685], ["H", 0.6667, 0.6667, 0.2685], ["H", 0.8333, 0.0, 0.2685], ["H", 0.6667, 0.1667, 0.2685], ["H", 0.8333, 0.5, 0.2685], ["H", 0.0, 0.8333, 0.2685], ["H", 0.0, 0.3333, 0.2685], ["O", 0.2097, 0.4549, 0.7824], ["Zr", 0.7811, 0.3203, 0.7583], ["Zr", 0.8214, 0.5209, 0.8779], ["Zr", 0.1552, 0.6279, 0.9346], ["Hf", 0.7307, 0.6304, 0.7571], ["Hf", 0.3555, 0.5072, 0.8814], ["O", 0.019, 0.0096, 0.9622], ["Hf", 0.1317, 0.1646, 0.8309], ["N", 0.1695, 0.8232, 0.9575], ["O", 0.395, 0.3501, 0.7983], ["O", 0.4959, 0.6997, 0.9016], ["Zr", 0.6404, 0.1864, 0.6928], ["Zr", 0.5219, 0.3643, 0.9343], ["O", 0.3386, 0.3427, 0.9084], ["N", 0.3383, 0.9108, 0.889], ["N", 0.8138, 0.1555, 0.6658], ["O", 0.9799, 0.1335, 0.7169], ["N", 0.6749, 0.4307, 0.7769], ["N", 0.1406, 0.4386, 0.7236], ["O", 0.1629, 0.3288, 0.9633], ["Zr", 0.2142, 0.6235, 0.7541], ["N", 0.522, 0.5193, 0.9608], ["N", 0.9174, 0.7746, 0.7828], ["O", 0.1856, 0.7237, 0.7149], ["O", 0.0954, 0.1104, 0.7859], ["N", 0.3275, 0.6398, 0.6654], ["O", 0.4946, 0.9985, 0.663], ["O", 0.8433, 0.359, 0.8983], ["O", 0.667, 0.5243, 0.9064], ["O", 0.6589, 0.3305, 0.6619], ["Hf", 0.1099, 0.941, 0.7631], ["N", 0.8315, 0.3151, 0.7157], ["O", 0.8353, 0.6262, 0.7173], ["Hf", 0.8485, 0.0025, 0.8807], ["O", 0.831, 0.6879, 0.9625], ["N", 0.3975, 0.7509, 0.7851], ["Hf", 0.7877, 0.8067, 0.818], ["O", 0.7244, 0.799, 0.7273], ["N", 0.001, 0.1949, 0.9012], ["O", 0.3166, 0.6609, 0.9616], ["O", 0.5106, 0.0151, 0.9609], ["O", 0.9861, 0.9521, 0.8479], ["O", 0.8069, 0.6305, 0.8368], ["Zr", 0.6757, 0.6413, 0.6894], ["Zr", 0.3364, 0.4855, 0.7016], ["Zr", 0.3496, 0.0025, 0.9321], ["O", 0.0023, 0.502, 0.9622], ["N", 0.525, 0.1872, 0.9112], ["Zr", 0.9962, 0.3497, 0.6867], ["O", 0.9578, 0.4984, 0.8449], ["O", 0.1729, 0.8348, 0.6609], ["N", 0.9241, 0.1726, 0.8406], ["O", 0.1774, 0.5165, 0.8982], ["O", 0.6138, 0.9782, 0.7151], ["O", 0.5821, 0.0332, 0.7756], ["Hf", 0.5932, 0.4541, 0.8187], ["O", 0.8833, 0.2231, 0.7773], ["O", 0.5003, 0.4997, 0.6636], ["Zr", 0.6466, 0.7046, 0.932], ["O", 0.673, 0.0185, 0.8992], ["Zr", 0.3866, 0.571, 0.8103], ["Zr", 0.7144, 0.187, 0.929], ["N", 0.6723, 0.8116, 0.6655], ["Zr", 0.9913, 0.644, 0.8071], ["Zr", 0.0789, 0.2688, 0.7552], ["Zr", 0.1649, 0.1333, 0.6917], ["Hf", 0.1523, 0.903, 0.8684], ["Zr", 0.4755, 0.1453, 0.8652], ["O", 0.9841, 0.9953, 0.6634], ["O", 0.361, 0.67, 0.8485], ["Zr", 0.0081, 0.3506, 0.8688], ["O", 0.2052, 0.3735, 0.8476], ["N", 0.6885, 0.8896, 0.8455], ["Hf", 0.9856, 0.8317, 0.9345], ["O", 0.6678, 0.3271, 0.9617], ["O", 0.3195, 0.1512, 0.663], ["O", 0.1617, 0.0093, 0.912], ["O", 0.1738, 0.7923, 0.7736], ["O", 0.5407, 0.5052, 0.7258], ["N", 0.1715, 0.3187, 0.6677], ["N", 0.268, 0.2661, 0.729], ["Zr", 0.3844, 0.8063, 0.6916], ["O", 0.0876, 0.9234, 0.7178], ["O", 0.6375, 0.3479, 0.8514], ["Zr", 0.4405, 0.2908, 0.755], ["Zr", 0.143, 0.1939, 0.9306], ["O", 0.8279, 0.172, 0.9629], ["Zr", 0.7339, 0.0674, 0.8148], ["Zr", 0.3815, 0.933, 0.7978], ["O", 0.7627, 0.9344, 0.7858], ["Zr", 0.7932, 0.9846, 0.6933], ["O", 0.8447, 0.6716, 0.6607], ["O", 0.9998, 0.5213, 0.6635], ["O", 0.666, 0.8407, 0.9638], ["O", 0.1622, 0.8032, 0.8304], ["O", 0.5593, 0.2217, 0.7315], ["O", 0.3387, 0.1757, 0.9607], ["Hf", 0.4996, 0.8569, 0.8698], ["O", 0.9799, 0.5163, 0.7716], ["N", 0.6052, 0.6468, 0.7929], ["N", 0.4136, 0.6885, 0.7261], ["N", 0.525, 0.0204, 0.8361], ["Hf", 0.5827, 0.8488, 0.7556], ["N", 0.8363, 0.8418, 0.9078], ["O", 0.33, 0.0721, 0.7731], ["Zr", 0.0226, 0.7212, 0.6926], ["N", 0.2791, 0.1097, 0.85], ["O", 0.0095, 0.6988, 0.8998], ["O", 0.4935, 0.5228, 0.8481]]}, "definitions": "The barrier for holes is the channel's valence edge less the insulator's, and that for electrons is the insulator's conduction edge less the channel's. By our own rule, the glass's valence edge passes over one filled level for every 20 anions, which in oxides usually puts it 0.2 to 0.7 eV under the highest, and with nitrogen can put it further. Its conduction edge passes over up to as many empty levels that are spread over fewer than ten atoms.", "run_times": ["r²SCAN and HSE06 on the channel's crystal (8 atoms): 8 s on 16 vCPUs (Intel Xeon).", "melt, quench and vibrations of the glass with PET-MAD, 6 runs (101 atoms): 1,932 to 2,300 s each on 4 vCPUs (AMD EPYC).", "r²SCAN relaxation of the glass in the DFT code, 6 runs (101 atoms): 90 to 422 s each on 16 vCPUs (AMD EPYC, Intel Xeon).", "levels of the glass in the DFT code, once with HSE06 and twice with dielectric-dependent PBE0, 6 runs (101 atoms): 323 to 860 s each on 16 vCPUs (AMD EPYC, Intel Xeon).", "melt and quench of the insulator on the channel with PET-MAD, 10 runs (277 atoms): 632 to 1,728 s each on 16 vCPUs (AMD EPYC, Intel Xeon).", "r²SCAN relaxation of the stack in the DFT code, 10 runs (373 atoms): 204 to 708 s each on 16 vCPUs (AMD EPYC, Intel Xeon)."]}